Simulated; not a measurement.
{"formula": "YB2", "space_group": "P6/mmm", "property": "optical response and colour of a metal", "method": {"name": "r²SCAN", "program": "dft", "known_error": "In our tests on 21 metals, its reflectance near 633 nm missed the measured one by 4 percentage points in the median, but by 19 to 28 in copper, TiN and AuAl₂, and in an earlier test by 38 in VN."}, "notes": ["The spectrum is that of independent particles, without local fields or spin–orbit coupling. The free electrons' damping isn't calculated, but taken as 0.1 eV. The transitions between bands are smeared by 0.1 eV, and their lifetimes, which would smooth peaks and dips, are left out.", "A reflectance is a flat surface's at normal incidence, and the colour is that of its mirror reflection in daylight. They and ε are means over polarisations. The film is free-standing and has that mean ε, and the sunlight is AM1.5G. The sphere is far smaller than the wavelength, and a value for a range is a mean over photon energy. The dip is the lowest clear local minimum from 390 to 750 nm, and its place is only rough.", "The lowest plasmon is taken as the first energy at which ε₁ rises through zero with an ε₂ under 2, or under 5 if that zero is sharp. The strongest peak of energy loss can lie far higher."], "structure": {"cell": {"a": 3.299, "c": 3.866}, "sites": [["Y", "1a", 0, 0, 0], ["B", "2d", "1/3", "2/3", 0.5]], "relaxed_in": "r²SCAN", "starting_structure": "a measured one from the Crystallography Open Database"}, "values": {"unscreened_plasma_energy_of_free_electrons_eV": 5.21, "least_unscreened_plasma_energy_over_polarisations_eV": 4.8, "polarisation_of_plasmon_and_onset": "across c", "lowest_plasmon_eV": 1.31, "interband_onset_eV": null, "width_of_clear_window_above_plasmon_eV": 0.0, "reflectance_percent": {"450 nm": 30, "550 nm": 34, "633 nm": 36, "650 nm": 36}, "permittivity_at_633_nm": {"ε1": 4.5, "ε2": 8.3}, "dip_in_reflectance": {"wavelength_nm": 430, "reflectance_percent": 29}, "interband_ε2": {"0.5 eV": 0.0, "0.75 eV": 0.08, "1 eV": 0.51, "1.25 eV": 1.2, "1.5 eV": 5.5, "2 eV": 7.9, "3 eV": 7.3, "5 eV": 8.5}, "colour_CIELAB": {"L*": 65, "a*": 0, "b*": 6, "C*": 6}, "sunlight_absorbed_by_an_opaque_piece_percent": 54, "daylight_through_a_10_nm_film_percent": 48, "width_of_hyperbolic_range_eV": 0.0, "absorption_of_a_small_sphere_in_water_um2_per_um3": {"400 to 700 nm": 15, "700 to 1350 nm": 14}, "mean_interband_ε2_from_800_to_2500_nm": 1.2}, "ground_state": {"method": "r²SCAN", "program": "dft", "energy_above_hull_meV_per_atom": 0, "magnetic_order": "none"}, "notes_on_the_results": {"notes": ["The free electrons' plasma energy is 5.21 eV (5.4 across c and 4.8 along c). The plasmon is given for light polarised across c, where the crystal conducts best. With the transitions between bands, the lowest plasmon lies at 1.31 eV, where that polarisation's ε₁ rises through zero and ε₂, with the free electrons' part, is 3.6. With such a loss a zero counts only if its width is under a fifth of its energy, and this one's is 0.17 eV, which depends on the assumed damping. By axis, the lowest plasmons are: 1.31 eV across c and 1.32 eV along c.", "Up to 8 eV, the mean ε₂ of the transitions between bands has local peaks of 7.9 at 1.9 eV, 11 at 3.4 eV and 8.8 at 4.8 eV. For light polarised across c, the ε₂ of the transitions between bands is already over 1 at 0.3 eV, the lowest energy that is looked at, so no onset is given. But it falls under 1 higher up. Counting only energies below 5 eV, it stays there longest from 0.31 eV, and that stretch ends at 1.07 eV. It is over 1 at the plasmon, so no clear window, in which it would stay under 1, opens there.", "At 633 nm, depending on the polarisation, it reflects 39% across c and 31% along c, a contrast of 8 points.", "Between 0.5 and 5 eV, a small sphere of it in water absorbs with its most prominent peak at 1.20 eV, where its cross-section for each volume is 54 μm² per μm³ and ε is −3.2 + 1.4i for the polarisation that absorbs most. The sphere's plasmon needs ε₁ near −3.5 and a small ε₂.", "From 3.52 eV to 4.02 eV, ε₁ is negative for one polarisation and positive for another, and that is the widest of several such stretches. But to count as hyperbolic it has to be larger in size than ε₂ in both, and no such range is 0.05 eV wide. Within that stretch it comes nearest at 3.72 eV, where ε is 4.9 + 6.4i across c and −2.8 + 12i along c."]}, "run_times": {"this_property": ["r²SCAN single point with independent-particle optics (3 atoms, 1,859 k-points, 18 empty bands): 48 s on 4 vCPUs (AMD EPYC)."]}}